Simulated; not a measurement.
{"formula": "BaAlBrCl4", "space_group": "C2/m", "property": "relaxed structure and formation energy", "method": {"name": "r²SCAN+rVV10", "program": "dft"}, "notes": ["A learned potential took the relaxation's first steps, and DFT finished it. No distortion of lower symmetry was looked for, except any that an order of spins or orbitals brings, so the crystal may be unstable against one.", "The hull is built from a list of measured and predicted phases of these elements, in the same method. Most of those were relaxed by a learned potential and then loosely by DFT, which in a few left the potential's cell as it was.", "A label such as Cl1 counts that element's sites, in the structure's order.", "The formation energy is relative to bcc Ba, fcc Al, solid Br₂ and Cl₂ molecules.", "Our list of phases has no other structure of this formula, so none was compared.", "The gap of a halide in r²SCAN+rVV10 is typically 25 to 35% too narrow, by our tests."], "structure": {"cell": {"a": 12.001, "b": 9.655, "c": 8.596, "beta": 104}, "sites": [["Ba", "4i", 0.199, 0, 0.1249], ["Al", "4i", 0.3625, 0, 0.7386], ["Br", "4i", 0.0368, 0, 0.7859], ["Cl", "4i", 0.24, 0, 0.5147], ["Cl", "4i", 0.4665, 0, 0.2913], ["Cl", "8j", 0.1609, 0.3266, 0.1116]], "relaxed_in": "r²SCAN+rVV10", "before_relaxation": {"source": "a calculated one from the Alexandria database", "space_group": "C2/m", "cell": {"a": 12.316, "b": 9.954, "c": 8.841, "beta": 104.18}, "sites": [["Ba", "4i", 0.1984, 0, 0.1215], ["Al", "4i", 0.3594, 0, 0.7363], ["Br", "4i", 0.0323, 0, 0.7938], ["Cl", "4i", 0.2421, 0, 0.514], ["Cl", "4i", 0.471, 0, 0.2853], ["Cl", "8j", 0.1686, 0.3297, 0.1211]]}}, "values": {"formation_energy_eV_per_atom": -2.18, "energy_above_hull_meV_per_atom": 93, "cohesive_energy_eV_per_atom": 3.99, "band_gap_eV": 4.76, "gap_is_direct": true, "least_direct_gap_eV": 4.76, "density_g_per_cm3": 2.65, "volume_Å3_per_atom": 34.51, "magnetic_order": "none", "dimensions_of_bonding": 3, "is_polar": false, "nearest_neighbours_Å": {"Al–Cl": 2.12, "Ba–Br": 3.09}, "neighbours": {"Ba": "2 Br at 3.09 and 3.11 Å and 6 Cl (3 at 3.18, 1 at 3.27 and 2 at 3.38 Å)", "Al": "4 Cl (1 at 2.12, 1 at 2.13 and 2 at 2.17 Å) [AlCl₄ tetrahedron, angles 101 to 112°]", "Br": "2 Ba at 3.09 and 3.11 Å (100° apart)", "Cl1": "1 Al at 2.12 Å and 1 Ba at 3.27 Å", "Cl2": "1 Al at 2.13 Å and 1 Ba at 3.18 Å", "Cl3": "1 Al at 2.17 Å and 2 Ba at 3.18 and 3.38 Å"}, "lowest_mixture_of_other_formulas": [{"formula": "AlCl3", "space_group": "C2/m", "share_of_atoms": 0.571, "formation_energy_eV_per_atom": -1.856, "structure_is_from": "the Materials Project"}, {"formula": "BaBrCl", "space_group": "Pnma", "share_of_atoms": 0.429, "formation_energy_eV_per_atom": -2.83, "structure_is_from": "the Materials Project"}], "energy_above_that_mixture_meV_per_atom": 93}, "notes_on_the_results": {"notes": ["Through its 2 Br and 6 Cl, Ba shares edges with 3 Ba and 1 Al, and corners with 4 Al. Through its 4 Cl, Al shares an edge with 1 Ba, and corners with 4 Ba.", "No moments survive from a start with parallel spins.", "The band gap is direct, at Γ."], "on_the_method": {"known_error": "On compounds with a large volume per atom in our tests, it missed measured formation enthalpies by 0.06 eV per atom and volumes by 1.7% on average. Its competing phases and elements may have used any of our builds. Put on one zero, their energies agreed within 0.13 meV per atom in nine of ten, but about one magnetic run in fifty ended in another state."}}, "run_times": {"relaxation_and_ground_state": ["The learned potential PET-MAD, first guess at the structure, which DFT may not use (14 atoms): 9 s on 4 vCPUs (AMD EPYC).", "r²SCAN+rVV10 single point (14 atoms, 18 k-points, spin-polarised): 17 s on 4 vCPUs (Intel Xeon).", "r²SCAN+rVV10 single point (14 atoms, 84 k-points): 4 s on 16 vCPUs (AMD EPYC).", "r²SCAN+rVV10 relaxation (14 atoms, 18 k-points, 6 steps): 10 s on 16 vCPUs (Intel Xeon).", "r²SCAN+rVV10 single point with band energies (14 atoms, 18 k-points, bands at 80 k-points): 7 s on 16 vCPUs (AMD EPYC).", "r²SCAN+rVV10 single point with band energies (14 atoms, 18 k-points, bands at 5 k-points): 10 s on 4 vCPUs (Intel Xeon).", "Together these used 8.0 vCPU-minutes."]}}